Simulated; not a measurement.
{"formula": "NaLaGa4S8", "space_group": "Fddd", "property": "point defect", "of": {"defect": "Zr on La's site", "site": ["La", "8a", 0.125, 0.125, 0.125]}, "method": {"name": "r²SCAN supercell at one k-point, searched from several starting structures in PBEsol, corrected for its size, and set against HSE06's band edges", "program": "VASP 6.6.1, with our DFT code for the band edges and the permittivity, our DFT code for the search for higher spins, and pydefect 0.10.1 for the correction"}, "notes": ["Charges from +1 to −1 were calculated, in a supercell of 56 atoms whose images lie 11.9 Å apart. There, at one mean-value k-point, away from Γ, VASP relaxed eleven defect structures with PBEsol, and then, with r²SCAN, the best at each charge that the defect held. A relaxation stops, often at its first step in the second functional, once it is predicted to gain under 4 meV more in the first or 8 meV in the second, and that gain is counted. One that runs out of steps may have up to 50 meV left. The size correction (after Kumagai and Oba) uses a static permittivity of 9.1 to 11.0 by axis. Of two sites it is on the one that is lowest at a charge of +1, by 0.15 eV in PBEsol. Its other charges were started only there, and on another site its levels may differ.", "The remaining notes are on the crystal's structure and ground state.", "The gap in r²SCAN is typically 20 to 30% too narrow, by our tests."], "caution": "Some of these results are doubtful; see the notes after them.", "values": {"host_band_gap_eV": 3.22, "stable_charges": [1, 0], "transition_levels": [{"charges": "+1/0", "above_valence_band_eV": 2.02, "below_conduction_band_eV": 1.2}], "formation_energy_with_fermi_level_at_valence_band_top_eV": {"+1": -0.59, "0": 1.43, "-1": 4.86}, "formation_energy_with_fermi_level_in_mid_gap_eV": 1.02, "growth_for_these_energies": {"favours_the_defect": "most", "chemical_potentials_from_elements_at_0_K_eV": {"Zr": -3.21, "La": -5.0}, "in_equilibrium_with": ["solid NaGa₃S₅ (structure by analogy)", "solid GaS from the Materials Project", "solid ZrS₂ from the Materials Project"]}, "unpaired_electrons": {"+1": 0, "0": 1}, "capture_of_a_carrier": {"charge_before": 0, "captures": "hole", "zero_phonon_line_eV": 2.02, "relaxation_energy_eV": 0.31, "mean_phonon_energy_meV": 32, "huang_rhys_factor": null, "classical_barrier_to_nonradiative_capture_eV": null, "emission_peak_if_radiative_eV": 1.71, "emission_width_at_300_K_eV": 0.32}}, "structure": {"origin_choice": 2, "cell": {"a": 12.205, "b": 20.365, "c": 20.518}, "sites": [["Na", "16g", 0.125, 0.125, 0.3719], ["La", "8a", 0.125, 0.125, 0.125], ["La", "8b", 0.125, 0.125, 0.625], ["Ga", "32h", 0.0855, 0.3047, 0.2501], ["Ga", "32h", 0.1244, 0.2612, 0.7522], ["S", "32h", 0.0034, 0.3438, 0.4974], ["S", "32h", 0.0022, 0.0016, 0.0838], ["S", "32h", 0.0042, 0.0019, 0.5834], ["S", "32h", 0.0149, 0.0802, 0.751]], "relaxed_in": "r²SCAN", "starting_structure": "a calculated one from the Materials Project"}, "ground_state": {"method": "r²SCAN", "program": "our DFT code", "energy_above_hull_meV_per_atom": 0, "magnetic_order": "none"}, "notes_on_the_results": {"notes": ["Aligned by the mean electrostatic potential, HSE06's valence-band top lies 0.40 eV below r²SCAN's, and its conduction-band bottom 0.25 eV above r²SCAN's, whose gap is 2.58 eV with the supercell's settings. Unless it is said below, a deep level stays put while those edges move, so its depth changes by that edge's shift.", "No negative state was found to be stable in the gap (though the crossing (0/−1) lies only 0.21 eV inside the conduction band).", "At a charge of +1, it has 8 S at 2.77 to 2.83 Å, where La had 8 S at 3.04 Å. At a charge of 0, with one unpaired electron and 83% of the atoms' spin on one Zr, it has 8 S at 2.85 to 2.88 Å, where La had 8 S at 3.04 Å.", "Where a closed shell's last filled and first empty orbitals lay close in energy and were at least partly localised, our DFT code relaxed it in r²SCAN both without spin and as a triplet. For the charge of −1, where they lay 0.43 eV apart, the triplet puts an electron into the conduction band, and so isn't counted as a state of the defect; its total energy is 0.06 eV higher than the closed shell's. With the true, wider gap the defect might hold such a triplet, so the spin at −1 is unsure in r²SCAN. No state with opposed spins and no net moment was sought.", "At a charge of 0 the defect can capture a hole from the valence-band top, which frees 2.02 eV. The atoms then move, by 2.1 amu^½ Å in mass-weighted distance, and give 0.31 eV to phonons, so the emission peaks at 1.71 eV. Of that relaxation, 0.15 eV is the correction for the cell's size, mostly for the ions' polarisation beyond it. The motion and its forces are only those within the cell. By the forces that set off that motion, the phonons' mean energy is 32 meV. That makes the band 0.24 eV wide at half its height in the cold, and 0.32 eV at 300 K. The classical barrier to capture and the Huang–Rhys factor are too sensitive to the small forces that were left on the initial structure to be given. Any error in HSE06's gap passes into these energies. Stiff modes rule the phonons' mean energy, so a Huang–Rhys factor made from it would be a lower bound. This isn't the light of a transition within Zr's own d or f shells, which wasn't calculated. In our tests in GaN, this method's emission peaks were 0.15 to 0.9 eV too low.", "Where Zr has a partly filled d or f shell, its levels are less sure, since r²SCAN misplaces such a shell. Much of the conduction-band bottom lies on La, whose 4f levels r²SCAN misplaces, so the defect's levels are less sure than usual.", "With the Fermi level less than 0.59 eV above the valence-band top its energy is below zero, so it would form until it had pushed the Fermi level back.", "Only the nearest neighbours are listed, so longer bonds may be left out. HSE06 often makes so wide a gap too narrow, by a few tenths of an eV or, in the widest, by over 2 eV, so levels may lie further from one edge or both than is given, and one just inside the true gap may be missed. The edges' error also passes into the formation energies of charged states, and of those with a shallow or localised carrier."], "on_the_method": {"known_error": "Twenty donors' levels were 0.15 eV from measured ones on average, but the seven deeper than 0.1 eV were 0.4 off and the worst 1.4; formation energies were 0.5 eV off for Schottky and Frenkel pairs, nearly all in halides, and a like calculation of neutral oxygen vacancies was 0.8 eV off."}}, "run_times": {"this_property": ["Our DFT code, r²SCAN single point (56 atoms, 2×2×2 k-mesh): 27 s on 4 vCPUs (AMD EPYC).", "Our DFT code, HSE06 single point (56 atoms, 4 k-points): 2.7 min on 32 vCPUs (Intel Xeon).", "Our DFT code, r²SCAN single point with band energies (56 atoms, 3×3×3 k-mesh, bands at 4 k-points): 14 s on 16 vCPUs (AMD EPYC).", "Our DFT code, r²SCAN DFPT Γ-point phonons, permittivity and Born charges with their ground state (56 atoms, 16 k-points, further k-points of its own for the field's response): 8.1 min on 16 vCPUs (AMD EPYC).", "pydefect, finite-size charge corrections, 14 runs: 2 to 3 s each on 4 vCPUs (AMD EPYC), summing to 31 s.", "Our DFT code, r²SCAN relaxation of a supercell's atoms, to compare its spins, 2 runs (56 atoms, 1 k-point): 25 s (1 step) and 1.9 min (spin-polarised, 3 steps) on 4 vCPUs (Intel Xeon).", "Its runs, timed or not, include those on the perfect crystal, and any on an element, but not those behind its hull of competing phases."]}}